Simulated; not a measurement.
{"formula": "KIO2F2", "space_group": "Pca2_1", "property": "spontaneous polarisation and its reversal", "method": {"name": "r²SCAN, by the Berry phase along a path from a relaxed non-polar structure, at 0 K", "program": "The DFT code, with our own scripts for that structure, the path, the branch and the barrier", "known_error": "No measurement tests this route's polarisation, but those of 22 ferroelectric phases were typically 28% from the measured ones in our tests."}, "notes": ["The polarisation by this route is the change from the reference, a non-polar structure halfway to the reversed crystal, on the one branch that the Berry phase follows over 11 points of a path from there to the crystal, which are interpolated and not relaxed. It is the charge that this route carries, and one that moves other atoms, or turns whole molecules, can give another size or the opposite sign.", "The reference was relaxed with its symmetry held, and is given with its own axes, origin and order of sites.", "The reference is the top of the path. Another route could be easier.", "The ideal field comes from the path's steepest slope of the energy against the polarisation, with the whole crystal turning over at once. Real crystals switch at far lower fields, by moving the walls between domains, if they don't break down first.", "Of five far references that were found, DFT was given only the two that a learned potential, PET-OMat, chose after relaxing each itself. No value here is the potential's.", "References were sought only in the crystal's primitive cell. An antipolar order that needs a larger cell wasn't tried, and could lie far lower, even below the crystal.", "Spin–orbit coupling, which the path leaves out, may narrow the gap along it, and if it closes the gap the polarisation doesn't hold.", "The remaining notes are on the crystal's structure and ground state.", "The gap of a halide in r²SCAN is typically 25 to 35% too narrow, by our tests.", "With spin–orbit coupling a gap in r²SCAN is usually too narrow, so it needn't be nearer the real one than the gap without."], "caution": "Some of these results are doubtful; see the notes after them.", "structure": {"cell": {"a": 8.296, "b": 6.076, "c": 8.319}, "sites": [["K", "4a", 0.2108, 0.0374, 0], ["I", "4a", -0.003, 0.4319, 0.2838], ["O", "4a", 0.0433, 0.6527, 0.9853], ["O", "4a", 0.2002, 0.3386, 0.2606], ["F", "4a", 0.0692, 0.7278, 0.3635], ["F", "4a", 0.0794, 0.8706, 0.7069]], "relaxed_in": "r²SCAN", "starting_structure": "a calculated one from the Materials Project"}, "values": {"spontaneous_polarisation_μC_per_cm2": null, "switching_barrier_upper_bound_meV_per_atom": 203, "polar_well_depth_upper_bound_meV_per_atom": 103, "ideal_switching_field_upper_bound_MV_per_cm": 88.3, "polarisation_by_this_route_μC_per_cm2": 40.9, "its_components_along_the_axes_μC_per_cm2": {"c": 40.9}, "quanta_between_branches_μC_per_cm2": {"c": 31.8}, "shifts_along_the_polarisation_Å": {"K": -0.29, "I": -0.01, "O1": -0.42, "O2": -0.2, "F1": 0.1, "F2": -0.1}, "reference_band_gap_eV": 0.26, "reference_energy_above_the_crystal_meV_per_atom": 203, "reference_structure": {"space_group": "Pbcm", "cell": {"a": 6.069, "b": 7.794, "c": 7.884}, "sites": [["K", "4d", 0.4754, 0.1916, 0.25], ["I", "4a", 0, 0, 0], ["O", "4c", 0.1142, 0.25, 0], ["O", "4d", 0.091, 0.5222, 0.25], ["F", "8e", 0.3133, 0.5782, 0.5662]]}}, "ground_state": {"method": "r²SCAN", "program": "dft", "energy_above_hull_meV_per_atom": 0, "magnetic_order": "none"}, "notes_on_the_results": {"notes": ["Those differ slightly, which adds to the error of any difference between the runs, and can by itself fail a check.", "The polarisation is given as this route's and not as the crystal's, since the route breaks covalent bonds of I and O, and so doesn't show that a field could reverse the crystal.", "The shifts of the crystal's sites run from the reference to the crystal, and are measured from the mean of the F atoms. The largest shift in any direction is 0.59 Å, of O.", "The path has a gap at every point that was calculated.", "Another reference, in space group Pbcm, lies 365 meV per atom above the crystal. It gives no polarisation, since the electrons' state and its Berry phase couldn't be followed smoothly to it.", "The search went on to far references, which take a large shear, or a shift of over 1.2 Å for some atom or 0.56 Å as a root mean square. Their paths' values are printed only for comparison, since a real crystal may well not switch by so long a route.", "A far one, in space group Pbcm, lies 103 meV per atom above the crystal, which is lower than any near one, and so sets the depth of the polar well. Its unrelaxed path's barrier is 103 meV per atom, and it carries 40.9 μC/cm².", "A far one, in space group Pcca, lies 147 meV per atom above the crystal. Its unrelaxed path's barrier is 147 meV per atom, and it carries 40.9 μC/cm².", "References in which each separate covalent group keeps its own atoms were tried too."]}, "run_times": {"this_property": ["r²SCAN relaxation, 6 runs (24 atoms): from 7 s (24 k-points, 2 steps) to 27 s (24 k-points, 13 steps) on 16 vCPUs (AMD EPYC), summing to 78 s.", "r²SCAN single point, 2 runs (24 atoms): 33 s (96 k-points) and 36 s (90 k-points) on 4 vCPUs (AMD EPYC).", "r²SCAN single point (24 atoms, 96 k-points): 9 s on 16 vCPUs (AMD EPYC).", "r²SCAN relaxation, 2 runs (24 atoms, 24 k-points): 18 s (2 steps) and 2.5 min (21 steps) on 4 vCPUs (Intel Xeon).", "r²SCAN single point (24 atoms, 96 k-points): 45 s on 4 vCPUs (Intel Xeon).", "r²SCAN single point with band energies, 4 runs (24 atoms): from 9 s (72 k-points, bands at 8 k-points) to 20 s (72 k-points, bands at 94 k-points) on 16 vCPUs (AMD EPYC), summing to 58 s.", "r²SCAN single point with band energies, 3 runs (24 atoms): from 17 s (24 k-points, bands at 4 k-points) to 26 s (72 k-points, bands at 4 k-points) on 4 vCPUs (AMD EPYC), summing to 66 s.", "r²SCAN single point with Berry-phase polarisation, 32 runs (24 atoms): from 22 s (45 k-points) to 57 s (96 k-points) on 4 vCPUs (AMD EPYC), summing to 20 min.", "r²SCAN single point with Berry-phase polarisation, 2 runs (24 atoms, 96 k-points): 19 to 23 s each on 16 vCPUs (AMD EPYC).", "r²SCAN single point with band energies, 3 runs (24 atoms, 24 k-points): from 21 s (bands at 7 k-points) to 57 s (bands at 57 k-points) on 4 vCPUs (Intel Xeon), summing to 1.9 min.", "r²SCAN single point with Berry-phase polarisation, 20 runs (24 atoms, 96 k-points): 2.5 to 7.3 min each on 4 vCPUs (Intel Xeon), summing to 90 min.", "The learned potential PET-OMat, screening of polarisation-switching paths (24 atoms, 5 paths): 26 s on 4 vCPUs (AMD EPYC).", "Together these used 8.7 vCPU-hours."]}}